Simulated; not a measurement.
{"formula": "TiNi", "space_group": "Cmcm", "property": "shifts of the vibrations at Γ with pressure", "method": {"name": "harmonic modes at Γ, from force constants by perturbation theory in r²SCAN, in cells with 2% less and more volume, with the shape and atoms relaxed", "program": "The DFT code, with our own scripts for the modes and their slopes", "known_error": "In our only test on a metal, Sb, the slope was nearly twice the measured one, while in 14 insulators without moments, half of 62 measured slopes, all under 10 cm⁻¹ per GPa, were met within 0.4."}, "notes": ["A Grüneisen parameter is −d ln ν/d ln V, and a slope is that times the frequency over the bulk modulus, both at zero pressure and 0 K.", "In our tests, two codes' Grüneisen parameters differed by up to 0.15 for lines above 170 cm⁻¹, and mostly by up to 0.4 for those from 90 to 150, and none under 90 was compared. For a line near 90 cm⁻¹ that pressure softens fast, they were −5.9 and −4.4.", "The k-points can move a metal's low modes far: in our tests a denser mesh raised one by half in one metal, and made a large imaginary one real in another."], "caution": "Some of these results are doubtful; see the notes after them.", "values": {"highest_mode_slope_cm-1_per_GPa": 3.2, "highest_mode_gruneisen_parameter": 2.08, "least_gruneisen_parameter_of_modes_from_50_cm-1": 0.8, "modes": [{"frequency_cm-1": 155, "symmetry": "B1g", "allowed_in": "Raman", "gruneisen_parameter": 0.8, "slope_cm-1_per_GPa": 0.8, "kinetic_energy_and_motion": "Ni 69%, Ti 31%"}, {"frequency_cm-1": 195, "symmetry": "B3g", "allowed_in": "Raman", "gruneisen_parameter": 1.24, "slope_cm-1_per_GPa": 1.5, "kinetic_energy_and_motion": "Ti 57%, Ni 43%"}, {"frequency_cm-1": 199, "symmetry": "B1g", "allowed_in": "Raman", "gruneisen_parameter": 1.97, "slope_cm-1_per_GPa": 2.4, "kinetic_energy_and_motion": "Ti 69%, Ni 31%"}, {"frequency_cm-1": 212, "symmetry": "Ag", "allowed_in": "Raman", "gruneisen_parameter": 0.92, "slope_cm-1_per_GPa": 1.2, "kinetic_energy_and_motion": "Ni 86%"}, {"frequency_cm-1": 213, "symmetry": "B1u", "allowed_in": "infrared", "gruneisen_parameter": 1.94, "slope_cm-1_per_GPa": 2.5, "kinetic_energy_and_motion": "Ti 55%, Ni 45%"}, {"frequency_cm-1": 216, "symmetry": "B2u", "allowed_in": "infrared", "gruneisen_parameter": 2.08, "slope_cm-1_per_GPa": 2.7, "kinetic_energy_and_motion": "Ti 55%, Ni 45%"}, {"frequency_cm-1": 220, "symmetry": "B3u", "allowed_in": "infrared", "gruneisen_parameter": 1.38, "slope_cm-1_per_GPa": 1.8, "kinetic_energy_and_motion": "Ti 55%, Ni 45%"}, {"frequency_cm-1": 256, "symmetry": "Ag", "allowed_in": "Raman", "gruneisen_parameter": 2.15, "slope_cm-1_per_GPa": 3.3, "kinetic_energy_and_motion": "Ti 86%"}, {"frequency_cm-1": 257, "symmetry": "B3g", "allowed_in": "Raman", "gruneisen_parameter": 2.08, "slope_cm-1_per_GPa": 3.2, "kinetic_energy_and_motion": "Ni 57%, Ti 43%"}], "bulk_modulus_GPa": 165, "percent_change_of_axes_for_1_percent_of_volume": {"a": 0.48, "b": 0.32, "c": 0.19}}, "measured": ["Measured on NiTi (phase not stated): bulk modulus 140 GPa.", "Measured on TiNi (B2, Pm-3m): bulk modulus 140 GPa."], "structure": {"cell": {"a": 2.903, "b": 9.371, "c": 3.976}, "sites": [["Ti", "4c", 0, 0.1422, 0.25], ["Ni", "4c", 0, 0.4147, 0.25]], "relaxed_in": "r²SCAN", "starting_structure": "a measured one from the Crystallography Open Database"}, "ground_state": {"method": "r²SCAN", "program": "dft", "energy_above_hull_meV_per_atom": 0, "magnetic_order": "none"}, "notes_on_the_results": {"notes": ["If it's really a metal, free electrons largely hide the infrared lines.", "A separate calculation of its harmonic spectrum, by frozen waves, found no imaginary mode at its own wavevectors.", "The remaining notes are on the crystal's structure and ground state.", "The crystal's relaxation began in space group P2_1/m with 4 atoms in the primitive cell, and ended within 0.03 Å of the higher symmetry of space group Cmcm."]}, "run_times": {"this_property": ["r²SCAN relaxation in a fixed cell, 9 runs (4 atoms, 3,864 k-points): from 13 s (1 step) to 26 s (4 steps) on 16 vCPUs (AMD EPYC), summing to 3.0 min.", "r²SCAN DFPT Γ-point phonons with their ground state, 3 runs (4 atoms, 3,762 k-points): 10 to 12 min each on 16 vCPUs (AMD EPYC), summing to 33 min.", "Together these used 9.5 vCPU-hours."]}}